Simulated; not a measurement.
{"formula": "In3SeF7", "space_group": "P3m1", "property": "band gap", "method": {"name": "HSE06, without phonons or spin–orbit coupling, but for the values that name the coupling", "program": "dft", "known_error": "In our tests on 31 oxides and halides of Zn, Cd, Ga, In, Ge, Sn or Sb, HSE06's gap was nearly always narrower than the measured one, by 0.55 eV on average."}, "values": {"band_gap_eV": 3.88, "gap_type": "indirect", "valence_top_at": "A", "conduction_bottom_at": "Γ", "least_direct_gap_eV": 3.96, "least_direct_gap_at": "Γ", "band_gap_with_spin_orbit_eV": 3.79}, "structure": {"cell": {"a": 6.814, "c": 5.673}, "sites": [["In", "3d", 0.1623, 0.8377, 0], ["Se", "1a", 0, 0, 0.3099], ["F", "1b", "1/3", "2/3", 0.8115], ["F", "3d", 0.4823, 0.5177, 0.1498], ["F", "3d", 0.8566, 0.1434, 0.8036]], "relaxed_in": "r²SCAN+rVV10", "starting_structure": "a calculated one from the Alexandria database"}, "ground_state": {"method": "r²SCAN+rVV10", "program": "dft", "energy_above_hull_meV_per_atom": 141, "band_gap_eV": 3.12, "magnetic_order": "none"}, "notes_on_the_results": {"notes": ["The gap with spin–orbit coupling is HSE06's, less the 0.09 eV that the coupling takes from the gap in r²SCAN on this structure."]}, "run_times": {"this_property": ["HSE06 single point with band energies (11 atoms, 36 k-points, bands at 3 k-points): 17 s on 16 vCPUs (AMD EPYC).", "r²SCAN single point, 2 runs (11 atoms): 9 s (48 k-points) and 36 s (180 k-points) on 4 vCPUs.", "r²SCAN single point with band energies, 2 runs (11 atoms, 48 k-points): 12 s (bands at 13 k-points) and 17 s (bands at 50 k-points) on 4 vCPUs (AMD EPYC).", "r²SCAN+SOC single point with band energies (11 atoms, 48 k-points, with a search for the band edges over many further k-points): 25 s on 16 vCPUs (AMD EPYC).", "Together these used 16 vCPU-minutes.", "Of these, the runs added for a study of the band edges with spin–orbit coupling (methods run: r²SCAN, r²SCAN+SOC) used 12 vCPU-minutes.", "A calculation may also rest on runs that weren't added for it."]}}